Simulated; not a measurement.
{"formula": "Cu2CoSnS4", "space_group": "I-42m", "property": "surface energy and band edges", "of": {"face": "(1 1 0)", "terminations": ["S, with 2 Cu at 0.10 Å beneath it as cut", "CoSnS2, with S at 1.80 Å beneath it as cut"]}, "method": {"name": "r²SCAN on a slab, with HSE06 for the band edges that are marked so", "program": "dft"}, "notes": ["Those differ slightly, which adds to the error of any difference between the runs, and can by itself fail a check.", "The cut breaks 4.9 Cu–S (2.29 Å), 2.5 Co–S (2.29 Å) and 2.5 Sn–S (2.45 Å) bonds per nm², for the two new faces together.", "The slab's two sides differ, so its energy and stress are their means, and any pair of numbers is in the order of the terminations.", "The slab is bare and stoichiometric. A learned potential (PET-OMat) chose its cut and starting positions, from which r²SCAN relaxed it, with its middle held.", "The values leave out spin–orbit coupling.", "The remaining notes are on the crystal's structure and ground state.", "r²SCAN can choose the wrong magnetic order, or give one to a crystal that really has none."], "caution": "Some of these results are doubtful; see the notes after them.", "structure": {"cell": {"a": 5.382, "c": 10.712}, "sites": [["Cu", "4d", 0, 0.5, 0.25], ["Co", "2a", 0, 0, 0], ["Sn", "2b", 0, 0, 0.5], ["S", "8i", 0.2369, 0.2369, 0.1315]], "relaxed_in": "r²SCAN", "starting_structure": "a measured one from the Crystallography Open Database", "slab": {"atoms": 80, "thickness_A": 19.0, "surface_cell": {"a": 6.57, "b": 12.61, "gamma": 79.7}}}, "values": {"mean_surface_energy_J_per_m2": null, "ionisation_energy_eV": null, "electron_affinity_eV": null}, "ground_state": {"method": "r²SCAN", "program": "dft", "energy_above_hull_meV_per_atom": 0, "magnetic_order": "antiferromagnetic"}, "notes_on_the_results": {"notes": ["The slab, or the cell that it's set against, may not have kept the crystal's state of spins and orbitals, since the slab has under a quarter of that cell's gap. So its figures are unreliable, and none is given as a value.", "The remaining notes are on the crystal's structure and ground state.", "Without a U, the gap in r²SCAN of a compound with moments on an open d shell can be several times too narrow."], "on_the_method": {"known_error": "None applies, since it gives no value."}}, "run_times": {"this_property": ["The learned potential PET-OMat, first guess at the structure, which DFT may not use (16 atoms): 11 s on 4 vCPUs (AMD EPYC).", "The learned potential PET-OMat, screening and relaxations of candidate slabs, 5 runs: from 47 s (at most 96 atoms, 1 face) to 5.3 min (at most 96 atoms, 12 faces) on 16 vCPUs, summing to 9.8 min.", "r²SCAN single point, 12 runs (spin-polarised): from 24 s (32 atoms, 6 k-points, cell with vacuum) to 9.9 min (48 atoms, 45 k-points, cell with vacuum) on 16 vCPUs, summing to 46 min.", "r²SCAN single point, 5 runs (spin-polarised, cell with vacuum): from 6.9 min to 12 min (both of those: 80 atoms, 45 k-points) on 32 vCPUs (AMD EPYC), summing to 48 min.", "r²SCAN single point, 2 runs (spin-polarised): 50 s (16 atoms, 126 k-points) and 2.9 min (32 atoms, 18 k-points, cell with vacuum) on 4 vCPUs.", "r²SCAN single point (16 atoms, 810 k-points, spin-polarised): 9 s on one H100 GPU.", "r²SCAN relaxation in a fixed cell, 6 runs (spin-polarised, cell with vacuum): from 37 s (32 atoms, 15 k-points, 5 steps) to 6.0 min (48 atoms, 18 k-points, 6 steps) on 16 vCPUs (AMD EPYC), summing to 15 min.", "r²SCAN single point with band energies, 2 runs (spin-polarised): 11 s (16 atoms, 64 k-points, bands at 1 k-point) and 2.6 min (48 atoms, 18 k-points, bands at 18 k-points, cell with vacuum) on 16 vCPUs (AMD EPYC).", "r²SCAN single point with band energies (16 atoms, 24 k-points, bands at 1 k-point, spin-polarised): 26 s on 4 vCPUs (AMD EPYC).", "HSE06 single point with band energies (16 atoms, 24 k-points, bands at 7 k-points, spin-polarised): 1.9 min on 16 vCPUs (AMD EPYC).", "HSE06 single point (32 atoms, 6 k-points, spin-polarised, cell with vacuum): 41 min on 16 vCPUs (AMD EPYC).", "HSE06 single point (48 atoms, 8 k-points, spin-polarised, cell with vacuum): 7.2 h on 32 vCPUs (AMD EPYC).", "r²SCAN relaxation in a fixed cell, 2 runs (80 atoms, 18 k-points, spin-polarised, cell with vacuum, 4 steps): 3.2 to 4.2 h each on 16 vCPUs (AMD EPYC).", "HSE06 single point, 3 runs (spin-polarised, cell with vacuum): from 8.1 min (32 atoms, 16 k-points) to 27 min (64 atoms, 8 k-points) on 16 vCPUs (AMD EPYC), summing to 53 min.", "HSE06 single point (64 atoms, 8 k-points, spin-polarised, cell with vacuum): 12 min on 32 vCPUs (AMD EPYC).", "HSE06 single point, with its SCF unconverged (48 atoms, 8 k-points, spin-polarised, cell with vacuum): 8.7 min on 32 vCPUs (AMD EPYC).", "r²SCAN single point, 15 runs (spin-polarised): from 25 s (16 atoms, 120 k-points) to 11 min (64 atoms, 54 k-points, cell with vacuum) on 16 vCPUs (AMD EPYC), summing to 68 min.", "r²SCAN single point, 3 runs (96 atoms, spin-polarised, cell with vacuum): from 10 min to 19 min (both of those: 54 k-points) on 32 vCPUs, summing to 44 min.", "r²SCAN relaxation in a fixed cell, 7 runs (spin-polarised, cell with vacuum): from 1.7 min (32 atoms, 20 k-points, 5 steps) to 7.3 min (64 atoms, 24 k-points, 5 steps) on 16 vCPUs (AMD EPYC), summing to 32 min.", "r²SCAN relaxation in a fixed cell, 2 runs (96 atoms, spin-polarised, cell with vacuum, 6 steps): 7.6 min (28 k-points) and 8.3 min (24 k-points) on 32 vCPUs (AMD EPYC).", "Together these used 490 vCPU-hours and 9 s of an H100.", "These runs were for 7 cuts of its faces together."]}}